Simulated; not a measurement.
{"formula": "YOF", "space_group": "R-3m", "property": "a dopant's or impurity's charge states, levels and formation energy", "of": {"defect": "Ag on Y's site"}, "series": ["Guests on Y's site in YOF (R-3m)", "Ag on Y's site in different crystals"], "results": {"r²SCAN": {"method": {"name": "r²SCAN supercell at one k-point, searched from several starting structures in PBEsol, corrected for its size, and set against HSE06's band edges, with the energies of the states that are stable or nearly so from a larger supercell of 132 atoms", "program": "VASP 6.6.1 for the supercells and the alignment of the band edges, and our DFT code for the host's permittivities, gap in HSE06 and competing phases, with our own scripts for the search, the relaxations and the size correction", "known_error": "As it's run here, against 33 measured levels of 4d and 5d metals on a site (21 in Si or Ge), this method was 0.18 eV off on average, or 14% of the gap (35% at worst), and mostly too high, where guessing mid-gap is 26% off. Any that it didn't find in the gap (5) count as at its edge. That passed our mark. The tests of the method as it's run here weren't blind: the calculation, and our rules for which values count, were refined after results on those cases had been seen, though nothing was fitted to them. Formation energies were checked only for 8 interstitial 3d metals in Si, and were 0.43 eV (16%) from measured ones on average, and mostly too low.", "formation_energies": "They are VASP's, all lowered by 0.06 eV, which is our DFT code's difference from it on single points at a charge of −2, each with its own elements. That is because VASP's PAW files here are lighter. At a charge of +3 the shifted energy still lies about 0.12 eV above our DFT code's."}, "values": {"host_band_gap_in_HSE06_eV": 6.64, "stable_charges": [2, 0, -1, -2, -4], "further_charges_may_be_stable": true, "transition_levels": [{"charges": "+2/0", "above_valence_band_eV": 1.11, "below_conduction_band_eV": 5.53}, {"charges": "0/-1", "above_valence_band_eV": 1.72, "below_conduction_band_eV": 4.92}, {"charges": "-1/-2", "above_valence_band_eV": 2.73, "below_conduction_band_eV": 3.91}, {"charges": "-2/-4", "above_valence_band_eV": 6.33, "below_conduction_band_eV": 0.31}], "formation_energy_with_fermi_level_at_valence_band_top_eV": {"+2": 1.13, "+1": 2.33, "0": 3.35, "-1": 5.07, "-2": 7.79, "-3": 14.58, "-4": 20.45}, "formation_energy_with_fermi_level_in_mid_gap_eV": 1.16, "growth_for_these_energies": {"favours_the_defect": "most", "chemical_potentials_from_elements_at_0_K_eV": {"Ag": 0.0, "Y": -8.27}, "in_equilibrium_with": ["elemental Ag", "O₂ gas at 1000 K and 1 bar", "solid Y₃O₂F₅ (structure by analogy)"]}, "unpaired_electrons": {"+2": 0, "0": null, "-1": 1, "-2": 0, "-4": 0}, "capture_of_a_carrier": {"charge_before": -1, "captures": "electron", "zero_phonon_line_eV": 3.91, "relaxation_energy_eV": 1.19, "mean_phonon_energy_meV": 57, "huang_rhys_factor": 20.9, "classical_barrier_to_nonradiative_capture_eV": 1.56, "emission_peak_if_radiative_eV": 2.73, "emission_width_at_300_K_eV": 0.68}}, "bader_charges": {"method": "Bader's partition of r²SCAN's density in our DFT code, on VASP's structures and spins, in units of e. They are usually much smaller than formal charges.", "by_the_cell's_charge": {"+3": {"guest": 1.25, "atom_that_it_replaces": 2.29, "nearest_neighbours": [{"element": "O", "count": 3, "mean_charge": -1.16, "in_the_perfect_crystal": -1.44}, {"element": "F", "count": 1, "mean_charge": -0.76, "in_the_perfect_crystal": -0.85}]}, "+2": {"guest": 1.23, "atom_that_it_replaces": 2.29, "nearest_neighbours": [{"element": "O", "count": 3, "mean_charge": -1.17, "in_the_perfect_crystal": -1.44}, {"element": "F", "count": 1, "mean_charge": -0.75, "in_the_perfect_crystal": -0.85}]}, "0": {"guest": 1.22, "atom_that_it_replaces": 2.29, "nearest_neighbours": [{"element": "O", "count": 3, "mean_charge": -1.18, "in_the_perfect_crystal": -1.44}, {"element": "F", "count": 1, "mean_charge": -0.76, "in_the_perfect_crystal": -0.85}]}, "−1": {"guest": 0.99, "atom_that_it_replaces": 2.29, "nearest_neighbours": [{"element": "O", "count": 4, "mean_charge": -1.32, "in_the_perfect_crystal": -1.44}]}, "−2": {"guest": 0.67, "atom_that_it_replaces": 2.29, "nearest_neighbours": [{"element": "O", "count": 4, "mean_charge": -1.4, "in_the_perfect_crystal": -1.44}, {"element": "F", "count": 4, "mean_charge": -0.84, "in_the_perfect_crystal": -0.85}]}, "−4": {"guest": -0.47, "atom_that_it_replaces": 2.29, "nearest_neighbours": [{"element": "Y", "count": 3, "mean_charge": 2.17, "in_the_perfect_crystal": 2.29}, {"element": "O", "count": 3, "mean_charge": -1.42, "in_the_perfect_crystal": -1.44}, {"element": "F", "count": 3, "mean_charge": -0.85, "in_the_perfect_crystal": -0.85}]}}}, "second_code": {"method": "Our DFT code repeated the stable states in r²SCAN as single points on VASP's structures and spins, with its own PAW files and its own energies of the elements. It then searched each for a lower electronic state, with the spin free and the atoms held. The structures, the band edges, any change in a larger supercell and any hydrogen-like estimate are taken from the first calculation, so those aren't checked.", "levels_above_valence_band": {"(+2/0)": {"VASP_eV": 1.11, "dft_eV": 1.14, "difference_as_percent_of_the_gap": 0.5}, "(0/−1)": {"VASP_eV": 1.72, "dft_eV": 1.74, "difference_as_percent_of_the_gap": 0.3}, "(−1/−2)": {"VASP_eV": 2.73, "dft_eV": 2.71, "difference_as_percent_of_the_gap": -0.2}, "(−2/−4)": {"VASP_eV": 6.33, "dft_eV": 6.31, "difference_as_percent_of_the_gap": -0.3}}, "formation_energy_from_the_elements_in_mid_gap": {"VASP_eV": 9.48, "dft_eV": 9.42, "difference_as_percent": -0.6}, "search_by_charge": {"+3": "It found no state more than 0.05 eV lower.", "+2": "It found no state more than 0.05 eV lower.", "0": "It found no state more than 0.05 eV lower.", "−1": "It found no state more than 0.05 eV lower.", "−2": "It found no state more than 0.05 eV lower.", "−4": "It found no state more than 0.05 eV lower."}}, "g0w0": {"method": "Our DFT code ran G₀W₀ from r²SCAN, without spin–orbit coupling, on the host's own cell, with a k-mesh of 8×8×4, and on the defect's closed shells, with the supercell's 66 sites and one k-point. A closed shell's quasiparticle gives the level with the atoms held, and our own code corrects that for the cell's size, taking its charge as a point. VASP's energy of the relaxation that follows is added where an electron leaves, and subtracted where one arrives. A level that takes several electrons at once is the mean of its steps. These levels weren't converged in the cell's size or checked against measurements, and a d or f level can depend strongly on the functional from which G₀W₀ starts.", "host's_gap_eV": 7.62, "levels": {"(+2/0)": {"r²SCAN's_level_as_percent_of_HSE06's_gap": 17, "no_value_in_G₀W₀": "Some of the charge went to a band."}, "(0/−1)": {"r²SCAN's_level_as_percent_of_HSE06's_gap": 26, "G₀W₀'s_level_above_its_valence_band_eV": 1.85, "as_percent_of_its_gap": 24, "steps": [{"from_charge": 0, "to_charge": -1, "G₀W₀'s_level_with_the_atoms_held_eV": 3.52, "r²SCAN's_relaxation_energy_eV": 1.65, "change_in_a_larger_supercell_eV": -0.01}]}, "(−1/−2)": {"r²SCAN's_level_as_percent_of_HSE06's_gap": 41, "G₀W₀'s_level_above_its_valence_band_eV": 2.93, "as_percent_of_its_gap": 38, "steps": [{"from_charge": -2, "to_charge": -1, "G₀W₀'s_level_with_the_atoms_held_eV": 1.76, "r²SCAN's_relaxation_energy_eV": 1.19, "change_in_a_larger_supercell_eV": -0.02}]}}}}, "HSE06": {"method": {"name": "HSE06 supercell at one k-point, with the atoms relaxed from where r²SCAN left them after a search in PBEsol, and also from where the other hybrid did, and from its own state with a further hole, and corrected for its size, with r²SCAN's changes of energy in a larger supercell of 132 atoms", "program": "Our DFT code, after the semilocal runs in VASP 6.6.1, with our own scripts for the search, the relaxations and the size correction", "known_error": "As it's run here, against 33 measured levels of 4d and 5d metals on a site (21 in Si or Ge), this method was 0.12 eV off on average, or 10% of the gap (32% at worst), and mostly too high, where guessing mid-gap is 26% off. Any that it didn't find in the gap (6) count as at its edge. That passed our mark. The tests of the method as it's run here weren't blind: the calculation, and our rules for which values count, were refined after results on those cases had been seen, though nothing was fitted to them."}, "values": {"host_band_gap_eV": 6.64, "stable_charges": [2, 0, -1, -2, -4], "further_charges_may_be_stable": true, "transition_levels": [{"charges": "+2/0", "above_valence_band_eV": 1.3, "below_conduction_band_eV": 5.34}, {"charges": "0/-1", "above_valence_band_eV": 1.6, "below_conduction_band_eV": 5.04}, {"charges": "-1/-2", "above_valence_band_eV": 2.51, "below_conduction_band_eV": 4.13}, {"charges": "-2/-4", "above_valence_band_eV": 6.42, "below_conduction_band_eV": 0.22}], "capture_of_a_carrier": {"charge_before": -1, "captures": "electron", "zero_phonon_line_eV": 4.13, "relaxation_energy_eV": 1.33, "mean_phonon_energy_meV": 58, "huang_rhys_factor": 23.0, "classical_barrier_to_nonradiative_capture_eV": 1.47, "emission_peak_if_radiative_eV": 2.8, "emission_width_at_300_K_eV": 0.73}}}, "DD-RSH-CAM": {"method": {"name": "DD-RSH-CAM supercell at one k-point, with the atoms relaxed from where r²SCAN left them after a search in PBEsol, and corrected for its size, with r²SCAN's changes of energy in a larger supercell of 132 atoms", "program": "Our DFT code, after the semilocal runs in VASP 6.6.1, with our own scripts for the search, the relaxations and the size correction", "known_error": "As it's run here, against 31 measured levels of 4d and 5d metals on a site (21 in Si or Ge), this method was 0.17 eV off on average, or 13% of the gap (32% at worst), and mostly too high, where guessing mid-gap is 25% off. Any that it didn't find in the gap (6) count as at its edge. That passed our mark. It gave no value for 2 more. The tests of the method as it's run here weren't blind: the calculation, and our rules for which values count, were refined after results on those cases had been seen, though nothing was fitted to them."}, "values": {"host_band_gap_eV": 8.52, "stable_charges": [2, 0, -1, -2, -4], "further_charges_may_be_stable": true, "transition_levels": [{"charges": "+2/0", "above_valence_band_eV": 2.49, "below_conduction_band_eV": 6.03}, {"charges": "0/-1", "above_valence_band_eV": 2.62, "below_conduction_band_eV": 5.91}, {"charges": "-1/-2", "above_valence_band_eV": 3.52, "below_conduction_band_eV": 5.0}, {"charges": "-2/-4", "above_valence_band_eV": 7.8, "below_conduction_band_eV": 0.72}], "capture_of_a_carrier": {"charge_before": -1, "captures": "electron", "zero_phonon_line_eV": 5.0, "relaxation_energy_eV": 1.43, "mean_phonon_energy_meV": 58, "huang_rhys_factor": 24.5, "classical_barrier_to_nonradiative_capture_eV": 2.24, "emission_peak_if_radiative_eV": 3.57, "emission_width_at_300_K_eV": 0.75}}}}, "formation_energy_from_the_elements_in_mid_gap": {"about": "The guest comes from its element at 0 K, and any atom that it replaces returns to its own, so no compound limits their chemical potentials. The Fermi level is in the middle of HSE06's gap, and each method has its own lowest charge there. The elements have r²SCAN's structures and magnetic orders in each method, but for weak moments and moves worth under 0.05 eV, and any change that r²SCAN found in a larger supercell is added in each, unless the notes on HSE06 say otherwise. Unless it's noted otherwise, the r²SCAN and rev-vdW-DF2 values are VASP's, shifted by our DFT code's difference from it on single points in r²SCAN. The HSE06 value comes from the same code and supercells as its levels, with no dispersion forces. The rev-vdW-DF2 value comes from single points in VASP on r²SCAN's structures and spins, at each charge within 0.5 eV of the lowest in r²SCAN. HSE06's and rev-vdW-DF2's formation energies haven't been checked against measurements. HSE06's value rests on elemental Y, and a hybrid is poorly suited to a metal with partly filled d bands.", "r²SCAN": {"program": "VASP, shifted towards our DFT code", "charge": -2, "energy_eV": 9.42}, "HSE06": {"program": "our DFT code", "charge": -2, "energy_eV": 9.33, "by_charge_with_fermi_level_at_valence_band_top_eV": {"+2": 9.26, "0": 11.86, "−1": 13.46, "−2": 15.97, "−4": 28.82}}, "rev-vdW-DF2": {"program": "VASP, shifted towards our DFT code", "charge": -2, "energy_eV": 9.04}, "agreement": {"on_the_sign": "they agree", "spread_eV": 0.38, "spread_as_percent_of_the_mean_size": 4}}, "explaining_quantities": {"about": "These are for the first supercell, and the charges that came out stable, except those whose energy is only an estimate. Each functional relaxes from the last one's structure, and stops once it's predicted to gain under 8 meV more (16 in r²SCAN, after its first step), so distances may be a few hundredths of an Å off its own minimum, or still the last one's. One k-point can split bonds that should be equal, by as much as 6% for a soft centre in a narrow gap, and so a splitting of that size doesn't show a real distortion. A guest's move off its site may be false too. Orbitals are Kohn–Sham ones at the supercell's one k-point, which misses the band edges, and count from that functional's own valence-band top with no correction for the cell's charge, so they aren't transition levels. The nearest atoms needn't all be bonded.", "host_band_edges_on_r²SCAN's_structure_with_the_mean_potentials_aligned": {"r²SCAN": {"valence_band_top_eV": 0.0, "conduction_band_bottom_eV": 5.5}, "HSE06": {"valence_band_top_eV": -0.74, "conduction_band_bottom_eV": 5.89}}, "host_static_permittivity_in_r²SCAN_principal_values": [11.8, 12.6, 12.6], "r²SCAN": {"moments_and_shares": "within VASP's atomic spheres", "nearest_atoms_of_the_replaced_atom_Å": {"O": [2.26, 2.26, 2.26, 2.27], "F": [2.42, 2.43, 2.43, 2.43]}, "by_charge": {"+3": {"is_settled": false, "nearest_atoms_Å": {"O": [1.97, 1.97, 1.97], "F": [2.08, 2.92, 3.04], "Y": [3.15, 3.21]}, "guest_off_its_site_Å": 0.85, "largest_move_of_a_host_atom_Å": 1.25, "the_cell's_moment_μB": 1, "moment_on_the_guest_μB": 0.0, "highest_filled_orbital": {"eV": 0.04, "percent_on_the_guest": 0}, "lowest_empty_orbital": {"eV": 0.42, "percent_on_the_guest": 0}}, "+2": {"nearest_atoms_Å": {"O": [1.96, 1.97, 1.97], "F": [2.06, 3.01, 3.12], "Y": [3.16, 3.18]}, "guest_off_its_site_Å": 0.88, "largest_move_of_a_host_atom_Å": 1.5, "the_cell's_moment_μB": 0, "highest_filled_orbital": {"eV": 0.01, "percent_on_the_guest": 0}, "lowest_empty_orbital": {"eV": 1.43, "percent_on_the_guest": 44}}, "0": {"is_settled": false, "nearest_atoms_Å": {"O": [1.96, 1.98, 1.98, 3.1], "F": [2.06, 3.06, 3.19], "Y": [3.19]}, "guest_off_its_site_Å": 0.87, "largest_move_of_a_host_atom_Å": 0.18, "the_cell's_moment_μB": 0, "highest_filled_orbital": {"eV": 0.21, "percent_on_the_guest": 2}, "lowest_empty_orbital": {"eV": 1.43, "percent_on_the_guest": 43}}, "-1": {"no_atom_moved_in_this_functional": true, "nearest_atoms_Å": {"O": [2.12, 2.31, 2.31, 2.33], "F": [2.65, 2.72, 2.73, 2.75]}, "guest_off_its_site_Å": 0.22, "largest_move_of_a_host_atom_Å": 0.21, "the_cell's_moment_μB": 1, "moment_on_the_guest_μB": 0.4, "highest_filled_orbital": {"eV": 0.61, "percent_on_the_guest": 42}, "lowest_empty_orbital": {"eV": 1.64, "percent_on_the_guest": 48}}, "-2": {"no_atom_moved_in_this_functional": true, "nearest_atoms_Å": {"O": [2.38, 2.38, 2.39, 2.44], "F": [2.71, 2.71, 2.73, 2.73]}, "guest_off_its_site_Å": 0.16, "largest_move_of_a_host_atom_Å": 0.33, "the_cell's_moment_μB": 0, "highest_filled_orbital": {"eV": 1.57, "percent_on_the_guest": 63}, "lowest_empty_orbital": {"eV": 5.68, "percent_on_the_guest": 1}}, "-4": {"nearest_atoms_Å": {"O": [2.57, 2.8, 2.85], "F": [2.69, 2.77, 2.94], "Y": [2.92, 3.06, 3.09]}, "guest_off_its_site_Å": 0.86, "largest_move_of_a_host_atom_Å": 1.99, "the_cell's_moment_μB": 0, "highest_filled_orbital": {"eV": 3.0, "percent_on_the_guest": 39}, "lowest_empty_orbital": {"eV": 5.47, "percent_on_the_guest": 9}}}}, "HSE06": {"moments_and_shares": "Hirshfeld's and Voronoi's, in our DFT code", "nearest_atoms_of_the_replaced_atom_Å": {"O": [2.26, 2.26, 2.26, 2.26], "F": [2.43, 2.43, 2.43, 2.43]}, "by_charge": {"+3": {"is_settled": false, "nearest_atoms_Å": {"O": [1.95, 1.95, 1.96], "F": [2.07, 3.04, 3.13], "Y": [3.12, 3.18]}, "guest_off_its_site_Å": 0.92, "largest_move_of_a_host_atom_Å": 1.14, "the_cell's_moment_μB": 1, "moment_on_the_guest_μB": 0.0, "highest_filled_orbital": {"eV": 0.01, "percent_on_the_guest": 0}, "lowest_empty_orbital": {"eV": 2.19, "percent_on_the_guest": 0}}, "+2": {"nearest_atoms_Å": {"O": [1.95, 1.96], "F": [2.06, 3.05, 3.14], "Y": [3.14, 3.17]}, "guest_off_its_site_Å": 0.91, "largest_move_of_a_host_atom_Å": 1.49, "the_cell's_moment_μB": 0, "highest_filled_orbital": {"eV": 0.0, "percent_on_the_guest": 0}, "lowest_empty_orbital": {"eV": 2.78, "percent_on_the_guest": 40}}, "0": {"nearest_atoms_Å": {"O": [1.97, 1.97, 3.12], "F": [2.05, 3.08, 3.19], "Y": [3.19]}, "guest_off_its_site_Å": 0.87, "largest_move_of_a_host_atom_Å": 0.18, "the_cell's_moment_μB": 0, "highest_filled_orbital": {"eV": 0.15, "percent_on_the_guest": 2}, "lowest_empty_orbital": {"eV": 2.75, "percent_on_the_guest": 39}}, "-1": {"nearest_atoms_Å": {"O": [2.1, 2.31, 2.31, 2.33], "F": [2.66, 2.72, 2.73, 2.75]}, "guest_off_its_site_Å": 0.22, "largest_move_of_a_host_atom_Å": 0.21, "the_cell's_moment_μB": 1, "moment_on_the_guest_μB": 0.43, "highest_filled_orbital": {"eV": 0.49, "percent_on_the_guest": 27}, "lowest_empty_orbital": {"eV": 2.87, "percent_on_the_guest": 44}}, "-2": {"nearest_atoms_Å": {"O": [2.39, 2.4, 2.41, 2.44], "F": [2.7, 2.71, 2.72, 2.72]}, "guest_off_its_site_Å": 0.13, "largest_move_of_a_host_atom_Å": 0.32, "the_cell's_moment_μB": 0, "highest_filled_orbital": {"eV": 1.36, "percent_on_the_guest": 47}, "lowest_empty_orbital": {"eV": 6.82, "percent_on_the_guest": 1}}, "-4": {"nearest_atoms_Å": {"O": [2.57, 2.8, 2.85], "F": [2.7, 2.76, 2.94], "Y": [2.94, 3.08, 3.12]}, "guest_off_its_site_Å": 0.83, "largest_move_of_a_host_atom_Å": 1.99, "the_cell's_moment_μB": 0, "highest_filled_orbital": {"eV": 3.48, "percent_on_the_guest": 41}, "lowest_empty_orbital": {"eV": 6.49, "percent_on_the_guest": 13}}}}, "DD-RSH-CAM": {"moments_and_shares": "Hirshfeld's and Voronoi's, in our DFT code", "nearest_atoms_of_the_replaced_atom_Å": {"O": [2.26, 2.26, 2.26, 2.26], "F": [2.43, 2.43, 2.43, 2.43]}, "by_charge": {"+3": {"is_settled": false, "nearest_atoms_Å": {"O": [1.93], "F": [2.05, 3.11, 3.22], "Y": [3.11, 3.16]}, "guest_off_its_site_Å": 0.96, "largest_move_of_a_host_atom_Å": 1.18, "the_cell's_moment_μB": 1, "moment_on_the_guest_μB": 0.0, "highest_filled_orbital": {"eV": -0.01, "percent_on_the_guest": 0}, "lowest_empty_orbital": {"eV": 4.77, "percent_on_the_guest": 32}}, "+2": {"nearest_atoms_Å": {"F": [2.04, 3.15], "Y": [3.12, 3.15, 3.24]}, "guest_off_its_site_Å": 0.96, "largest_move_of_a_host_atom_Å": 1.51, "the_cell's_moment_μB": 0, "highest_filled_orbital": {"eV": -0.01, "percent_on_the_guest": 0}, "lowest_empty_orbital": {"eV": 4.87, "percent_on_the_guest": 41}}, "0": {"nearest_atoms_Å": {"O": [2.09, 2.11, 2.12, 2.71], "F": [2.38, 2.82, 2.98, 3.01]}, "guest_off_its_site_Å": 0.54, "largest_move_of_a_host_atom_Å": 0.22, "the_cell's_moment_μB": 2, "moment_on_the_guest_μB": 0.5, "highest_filled_orbital": {"eV": 0.28, "percent_on_the_guest": 15}, "lowest_empty_orbital": {"eV": 4.91, "percent_on_the_guest": 13}}, "-1": {"nearest_atoms_Å": {"O": [2.09, 2.32, 2.32, 2.34], "F": [2.69, 2.73, 2.74, 2.76]}, "guest_off_its_site_Å": 0.23, "largest_move_of_a_host_atom_Å": 0.21, "the_cell's_moment_μB": 1, "moment_on_the_guest_μB": 0.42, "highest_filled_orbital": {"eV": 0.47, "percent_on_the_guest": 21}, "lowest_empty_orbital": {"eV": 5.01, "percent_on_the_guest": 42}}, "-2": {"nearest_atoms_Å": {"O": [2.43, 2.43, 2.44, 2.47], "F": [2.7, 2.7, 2.71, 2.72]}, "guest_off_its_site_Å": 0.08, "largest_move_of_a_host_atom_Å": 0.29, "the_cell's_moment_μB": 0, "highest_filled_orbital": {"eV": 1.17, "percent_on_the_guest": 36}, "lowest_empty_orbital": {"eV": 8.71, "percent_on_the_guest": 1}}, "-4": {"nearest_atoms_Å": {"O": [2.58, 2.81, 2.85], "F": [2.72, 2.78, 2.96], "Y": [2.97, 3.12, 3.16]}, "guest_off_its_site_Å": 0.8, "largest_move_of_a_host_atom_Å": 1.97, "the_cell's_moment_μB": 0, "highest_filled_orbital": {"eV": 4.21, "percent_on_the_guest": 41}, "lowest_empty_orbital": {"eV": 8.36, "percent_on_the_guest": 13}}}}}, "structure": {"host": {"relaxed_in": "r²SCAN", "relaxed_by": "our DFT code", "cell": {"a": 3.796, "c": 18.899}, "sites": [["Y", "6c", 0, 0, 0.2415], ["O", "6c", 0, 0, 0.1213], ["F", "6c", 0, 0, 0.3695]], "starting_structure": "a measured one from the Crystallography Open Database"}, "defect_in_r²SCAN": {"supercell_vectors_Å": [[7.592, -6.575, 0.0], [-7.592, -2.192, 6.3], [-1.898, -7.671, -6.3]], "the_16_nearest_atoms_from_the_guest_by_charge_Å": {"+3, not settled": [["O", -0.66, 0.43, -1.81], ["O", 1.27, 1.5, -0.16], ["O", -0.68, -1.84, -0.19], ["F", 1.32, -0.71, 1.45], ["F", -0.66, 0.37, 2.82], ["F", -0.8, 2.62, 1.32], ["Y", 1.3, 1.49, -2.45], ["Y", -0.72, -1.85, -2.52], ["F", -2.75, -0.8, 1.48], ["Y", 3.25, 0.4, 0.37], ["Y", 1.33, -3.01, 0.34], ["O", -3.11, 0.63, -0.94], ["O", 3.14, -1.79, -0.19], ["O", 1.2, -2.91, -1.91], ["O", 3.16, 0.39, -1.91], ["F", 1.18, -0.72, -3.46]], "+2": [["O", -0.62, 0.44, -1.81], ["O", 1.25, 1.51, -0.13], ["O", -0.7, -1.84, -0.17], ["F", 1.23, -0.71, 1.5], ["F", -0.69, 0.4, 2.91], ["F", -0.81, 2.67, 1.4], ["Y", 1.29, 1.52, -2.45], ["Y", -0.73, -1.85, -2.48], ["F", -2.78, -0.8, 1.53], ["Y", 3.22, 0.43, 0.41], ["Y", 1.28, -3.0, 0.39], ["O", -3.19, 0.41, -1.01], ["O", 3.11, -1.75, -0.13], ["O", 1.2, -2.91, -1.86], ["O", 3.13, 0.41, -1.88], ["F", 1.18, -0.72, -3.43]], "0, not settled": [["O", -0.59, 0.35, -1.83], ["O", 1.27, 1.51, -0.16], ["O", -0.67, -1.86, -0.15], ["F", 1.22, -0.71, 1.5], ["F", -0.65, 0.39, 2.97], ["O", -2.68, 1.55, -0.2], ["Y", -0.66, -1.9, -2.47], ["F", -2.68, -0.81, 1.53], ["F", -0.63, 2.74, 1.54], ["Y", 1.32, 1.53, -2.49], ["Y", 3.25, 0.38, 0.42], ["Y", 1.31, -2.99, 0.45], ["O", 3.15, -1.8, -0.11], ["O", 1.26, -2.92, -1.82], ["O", 3.16, 0.4, -1.86], ["F", 1.23, -0.72, -3.45]], "-1": [["O", 0.01, 0.01, -2.12], ["O", -1.97, 1.15, -0.35], ["O", 0.0, -2.28, -0.37], ["O", 1.99, 1.15, -0.36], ["F", -0.01, 0.03, 2.65], ["F", 2.06, -1.17, 1.34], ["F", -2.06, -1.18, 1.34], ["F", 0.01, 2.4, 1.35], ["Y", -1.93, 1.13, -2.6], ["Y", 0.01, -2.23, -2.6], ["Y", 1.94, 1.13, -2.6], ["Y", -3.77, 0.0, 0.23], ["Y", 1.92, -3.25, 0.23], ["Y", -1.9, -3.26, 0.21], ["Y", -1.87, 3.29, 0.23], ["Y", 1.88, 3.29, 0.23]], "-2": [["O", -2.03, 1.17, -0.41], ["O", 0.0, -2.34, -0.44], ["O", 2.04, 1.18, -0.42], ["O", 0.01, -0.01, -2.44], ["F", -0.01, 0.02, 2.71], ["F", 2.06, -1.19, 1.3], ["F", -2.08, -1.19, 1.31], ["F", 0.0, 2.39, 1.32], ["Y", -1.88, 1.09, -2.64], ["Y", 1.89, 1.1, -2.64], ["Y", 0.01, -2.19, -2.66], ["Y", 1.87, 3.27, 0.17], ["Y", 1.9, -3.26, 0.16], ["Y", -3.77, 0.0, 0.17], ["Y", -1.89, -3.27, 0.14], ["Y", -1.89, 3.27, 0.16]], "-4": [["O", -0.68, -0.44, -2.44], ["F", 1.46, -1.71, 1.48], ["F", -0.74, 2.2, 1.51], ["O", -2.69, 0.73, -0.31], ["O", -0.7, -2.74, -0.34], ["Y", 1.28, 0.73, -2.52], ["F", -0.73, -0.38, 2.83], ["Y", 1.23, 2.79, 0.21], ["Y", 3.06, -0.34, 0.18], ["O", 2.82, 1.61, -0.96], ["F", -2.78, -1.62, 1.43], ["Y", -2.55, 0.64, -2.53], ["Y", -0.69, -2.61, -2.53], ["O", 1.03, 2.93, -2.05], ["O", 3.11, -0.58, -2.14], ["F", 3.06, 1.8, 1.5]]}}}, "notes": {"on all the methods": ["Charges from +4 to −4 were calculated, in a supercell of 66 atoms whose images lie 10.0 Å apart. There, at one mean-value k-point, away from Γ, VASP relaxed 128 defect structures with PBEsol, and then, with r²SCAN, the best at each charge that the defect held. A relaxation stops, often at its first step in the second functional, once it is predicted to gain under 4 meV more in the first or 8 meV in the second (16 after its first step), and that gain is counted. One that runs out of steps may have up to 50 meV left. The size correction (after Kumagai and Oba) uses a static permittivity of 11.8 to 12.6 by axis. Of the structures in PBEsol, 72 began from random distortions, at charges of +3, +2, +1, 0, −1, −2, −3 and −4, and 17 of these came to no usable end. Where PBEsol left other forms near the best there, the lowest few were relaxed in r²SCAN too. Last, seven in PBEsol began from the best structure of a nearby charge. That stage, with its finds carried to nearby charges, lowered the first supercell's own state by 0.60 eV at −4.", "Only the nearest neighbours are listed, so longer bonds may be left out.", "Every value leaves out spin–orbit coupling, which in r²SCAN hardly changes the host's gap.", "The host was relaxed with its symmetry kept. On a coarser k-mesh that both codes took, VASP's gap with the supercell's PAW files differs from our DFT code's in HSE06 by −0.002 eV (+0.0%), and in DD-RSH-CAM by +0.013 eV (+0.2%).", "DD-RSH-CAM's share of exact exchange comes from the electronic permittivity in r²SCAN, and wasn't made self-consistent. Fitted to the screening in the random-phase approximation on r²SCAN's bands, its inverse range is 1.47 Å⁻¹.", "The search can still miss a lower structure. In 91 settled defects of a random sample, twelve further random starting structures at each charge that they held lowered the least energy at some Fermi level by over 0.1 eV in 11, in r²SCAN's first supercell. The median of those falls was 0.4 eV (17% of the gap), and the largest 1.9 eV. Counting unstable charges too, 27 of 424 states fell by over 0.1 eV. This record's values include no such further random structures.", "To scale any error here, 0.1 eV is 1.5% of this crystal's gap in HSE06. The tests and other runs of ours that the methods' notes cite mostly used earlier builds of the programs."], "on r²SCAN": ["Aligned by the mean electrostatic potential, HSE06's valence-band top lies 0.74 eV below r²SCAN's, and its conduction-band bottom 0.39 eV above r²SCAN's, whose gap is 5.50 eV with the supercell's settings. Unless it is said below, a deep level stays put while those edges move, so its depth changes by that edge's shift.", "With r²SCAN, VASP also relaxed the states that are stable or nearly so in a larger supercell, of 132 atoms whose images lie 12.8 Å apart, and corrected them likewise. That changed their energies by +0.11 eV at +3, +0.01 eV at +2, +0.07 eV at +1, +0.03 eV at 0, +0.01 eV at −1, 0.00 eV at −2, +0.22 eV at −3 and +0.16 eV at −4. The results include those changes, while the structures and the relaxation that follows a capture are the first cell's. Any other charge takes the change of the nearest one that was repeated. Counting from the valence-band top, the first cell alone gave (+3/+2) at 0.36 eV; (+2/0) at 1.10 eV; (0/−1) at 1.73 eV; (−1/−2) at 2.74 eV; (−2/−4) at 6.25 eV. Not all of that is settled.", "The level (+2/0) takes more than one electron at once, but there the charge +1 lies 0.09 eV higher, so near that a negative U isn't shown. The level (−2/−4) takes more than one electron at once (negative U), and there the charge −3 lies 0.46 eV higher.", "At a charge of −2, it has 4 O at 2.38 to 2.44 Å and 4 F at 2.72 Å, where Y had 4 O at 2.26 Å and 4 F at 2.43 Å. At a charge of −1, with one unpaired electron and 74% of the atoms' spin on one Ag and one O, it has 4 O at 2.12 to 2.33 Å, where Y had 4 O at 2.26 Å and 4 F at 2.43 Å (of which 4 F are now 2.65 to 2.75 Å away). At a charge of 0, it has 3 O at 1.97 Å and 1 F at 2.06 Å, where Y had 4 O at 2.26 Å and 4 F at 2.43 Å (of which 1 O is now 3.10 Å away and 3 F are now 3.06 to 3.21 Å away), and lies 0.9 Å off the site. At a charge of −4, it has 3 O at 2.57 to 2.85 Å, 3 F at 2.69 to 2.94 Å and 3 Y at 2.92 to 3.09 Å, where Y had 4 O at 2.26 Å and 4 F at 2.43 Å (of which 1 O is now 3.38 Å away and 1 F is now 3.52 Å away), and lies 0.9 Å off the site, and one O atom has moved 2.0 Å away from the defect's site. At a charge of +2, it has 3 O at 1.97 Å and 1 F at 2.06 Å, where Y had 4 O at 2.26 Å and 4 F at 2.43 Å (of which 1 O is now 3.37 Å away and 3 F are now 3.01 to 3.27 Å away), and lies 0.9 Å off the site, and one O atom has moved 1.5 Å off its site, and two O have formed a bond of 1.50 Å.", "At a charge of −1 the defect can capture an electron from the conduction-band bottom, which frees 3.91 eV. The atoms then move, by 2.0 amu^½ Å in mass-weighted distance, and give 1.19 eV to phonons, so the emission peaks at 2.73 eV. Of that relaxation, 0.43 eV is the correction for the cell's size, mostly for the ions' polarisation beyond it. The motion and its forces are only those within the cell. By the forces that set off that motion, the phonons' mean energy is 57 meV, and so the Huang–Rhys factor is 21. That makes the band 0.61 eV wide at half its height in the cold, and 0.68 eV at 300 K. The two states' parabolas cross 1.6 eV up, which is the classical barrier to capture without light. Any error in HSE06's gap passes into these energies. Stiff modes rule the phonons' mean energy, so the Huang–Rhys factor is a lower bound. This isn't the light of a transition within Ag's own d or f shells, which wasn't calculated. The electron is taken from its band's edge, though by this method it first traps itself in this crystal, by perhaps 0.66 eV, which would lower the zero-phonon line by as much. In our tests of an earlier version of this method in GaN, emission peaks were 0.15 to 0.9 eV too low, or 4 to 26% of its gap.", "Where Ag has a partly filled d or f shell, its levels are less sure, since r²SCAN misplaces such a shell. The spin isn't settled, since in the first supercell, with two unpaired electrons the charge of 0 lies only about 0.15 eV higher than with none. No sure result came of the search for a distortion that traps a hole at a charge of −4, so a lower state at a charge of −3 may have been missed.", "These further numbers aren't settled. At a charge of −3 the search for a trapped hole found one that is bound by 5.13 eV, but its level reached the gap's other edge, where this method can't follow it.", "At a charge of +3, some of the holes are in a bond between the host's own O atoms. In r²SCAN the lowest such bond that we found in the perfect crystal, calculated likewise, has its own level (+2/0) 0.69 eV above the valence-band top. The defect's state in r²SCAN lies only 0.08 eV lower than it would with such holes in such bonds far away, so that method counts no charge from +3 up. Whether a charge more positive than +2 is stable isn't known, since that turns on an energy that this method can't give.", "These numbers aren't settled, and are only for information. With the Fermi level at the valence-band top, the formation energy came out at 0.86 eV at a charge of +3. Counted from the valence-band top, the runs put the level (+3/+2) at 0.26 eV.", "F₂ and O₂ are taken as no richer than at 1000 K and 1 bar, and all else is at 0 K. With the Fermi level less than 2.74 eV below the conduction-band bottom its energy is below zero, so it would form until it had pushed the Fermi level back.", "The size correction reaches 2.1 eV in the first supercell, so the energy at a charge of −4 is less sure. The level (−2/−4) lies inside r²SCAN's own conduction band, and would leave the gap if it moved with that edge to HSE06's. By this method, the last hole at a charge of +2 is bound hardly more deeply, if at all, than one that traps itself in the perfect crystal, which gains 0.97 eV with its self-interaction avoided. So it may belong or pass to the host, and that charge may not be stable. By this method, the last electron at a charge of −4 is bound hardly more deeply, if at all, than one that traps itself in the perfect crystal, which gains perhaps 0.66 eV with its self-interaction avoided. So it may belong or pass to the host, and that charge may not be stable. HSE06 often makes so wide a gap too narrow, by a few tenths of an eV or, in the widest, by over 2 eV, so levels may lie further from one edge or both than is given, and one just inside the true gap may be missed. The edges' error also passes into the formation energies of charged states, and of those with a shallow or localised carrier.", "At a charge of +2, some of the holes are in a bond between the host's own O atoms. In r²SCAN the lowest such bond that we found in the perfect crystal, calculated likewise, has its own level (+2/0) 0.69 eV above the valence-band top. To move two of the defect's holes into one far away would cost 0.84 eV at +2.", "The chemical potentials rest on energies at 0 K in r²SCAN, by our DFT code, of the elements, the host and any competing phases, each relaxed within its symmetry and searched for lower magnetic states in small cells. Those phases were picked from lists of known and predicted crystals by earlier calculations and learned potentials' estimates, so one may have been missed. Unmeasured cells that seem to be only the host with a little of the guest weren't counted.", "The potentials depend on a compound of which our lists have no measured structure. If it isn't really so stable, the defect would usually cost less."], "on HSE06": ["Our DFT code then relaxed the perfect cell and eleven of the defect's structures in HSE06, on the same lattice. The perfect cell's atoms moved by up to 0.01 Å, which gained 0.02 eV, and the defect's structures were given the same moves beforehand. The valence-band top and the gap of 6.64 eV are HSE06's by our DFT code for the crystal's own cell, whose atoms were relaxed likewise, but on a k-mesh and with its symmetry kept. That hardly changed the gap.", "At a charge of +3, some of the holes are in a bond between the host's own O atoms. In HSE06 the lowest such bond that we found in the perfect crystal, calculated likewise, has its own level (+2/0) 0.91 eV above the valence-band top. The defect's state in HSE06 lies only 0.10 eV lower than it would with such holes in such bonds far away, so that method counts no charge from +3 up. Whether a charge more positive than +2 is stable isn't known.", "At each structure's end our DFT code searched for a lower electronic state, with the net spin free. The atoms were held in that search, so it can miss a state that is lower only once they have moved. For the states that count it found none more than 0.03 eV lower.", "At a charge of 0 the defect was also relaxed from the structure and spin that it first had in DD-RSH-CAM, which gave no clearly lower state that it holds tightly. At a charge of 0 the defect was also relaxed from this hybrid's state at a charge of −1, with a further hole put on another O nearby, which gave no clearly lower state with that hole trapped.", "With r²SCAN, VASP also relaxed the states that are stable or nearly so in a larger supercell, of 132 atoms whose images lie 12.8 Å apart, and corrected them likewise. That changed their energies by +0.11 eV at +3, +0.01 eV at +2, +0.07 eV at +1, +0.03 eV at 0, +0.01 eV at −1, 0.00 eV at −2, +0.22 eV at −3 and +0.16 eV at −4. HSE06 wasn't run in that cell, and its energies at those charges are given the same changes. Any other charge takes the change of the nearest one that was repeated.", "As the Fermi level rises through the gap, the defect's charge seems to go from +3 to +2, then 0, then −1, then −2, then −4. (+3/+2) isn't settled, and came out 0.32 eV above the valence-band top and 6.32 eV below the conduction-band bottom. (+2/0) lies 1.30 eV above the valence-band top and 5.34 eV below the conduction-band bottom. It takes more than one electron at once (negative U), and there the charge +1 lies 0.30 eV higher. (0/−1) lies 1.60 eV above the valence-band top and 5.04 eV below the conduction-band bottom. (−1/−2) lies 2.51 eV above the valence-band top and 4.13 eV below the conduction-band bottom. (−2/−4) lies 6.42 eV above the valence-band top and 0.22 eV below the conduction-band bottom. It takes more than one electron at once (negative U), and there the charge −3 lies 0.41 eV higher.", "Counting from the valence-band top, the study from r²SCAN's energies, in the same gap, has (+3/+2) at 0.26 eV; (+2/0) at 1.11 eV; (0/−1) at 1.72 eV; (−1/−2) at 2.73 eV; (−2/−4) at 6.33 eV. Not all of that study's levels are settled.", "At a charge of −2, it has 4 O at 2.39 to 2.44 Å and 4 F at 2.71 Å, where Y had 4 O at 2.26 Å and 4 F at 2.43 Å. At a charge of −1, with one unpaired electron and 78% of the atoms' spin on one Ag and one O, it has 4 O at 2.10 to 2.33 Å, where Y had 4 O at 2.26 Å and 4 F at 2.43 Å (of which 4 F are now 2.66 to 2.75 Å away). At a charge of −4, it has 3 O at 2.57 to 2.85 Å, 3 F at 2.70 to 2.94 Å and 3 Y at 2.94 to 3.12 Å, where Y had 4 O at 2.26 Å and 4 F at 2.43 Å (of which 1 O is now 3.42 Å away and 1 F is now 3.49 Å away), and lies 0.8 Å off the site, and one O atom has moved 2.0 Å away from the defect's site. At a charge of +2, it has 3 O at 1.95 Å and 1 F at 2.06 Å, where Y had 4 O at 2.26 Å and 4 F at 2.43 Å (of which 1 O is now 3.40 Å away and 3 F are now 3.05 to 3.30 Å away), and lies 0.9 Å off the site, and one O atom has moved 1.5 Å off its site, and two O have formed a bond of 1.48 Å.", "The defect's own relaxation in HSE06 gained 0.15 eV at +3, 0.03 eV at +2, 0.03 eV at +1, 0.01 eV at 0, 0.01 eV at −1, 0.01 eV at −2, 0.01 eV at −3 and 0.02 eV at −4.", "At a charge of −1 the defect can capture an electron from the conduction-band bottom, which frees 4.13 eV. The atoms then move, by 2.2 amu^½ Å in mass-weighted distance, and give 1.33 eV to phonons, so the emission peaks at 2.80 eV. Of that relaxation, 0.46 eV is the correction for the cell's size, mostly for the ions' polarisation beyond it. The motion and its forces are only those within the cell. By the forces that set off that motion, the phonons' mean energy is 58 meV, and so the Huang–Rhys factor is 23. That makes the band 0.65 eV wide at half its height in the cold, and 0.73 eV at 300 K. The two states' parabolas cross 1.5 eV up, which is the classical barrier to capture without light. Any error in HSE06's gap passes into these energies. Stiff modes rule the phonons' mean energy, so the Huang–Rhys factor is a lower bound. This isn't the light of a transition within Ag's own d or f shells, which wasn't calculated. This hybrid's light, as it's calculated here, wasn't checked against measurement.", "Where Ag has a partly filled d or f shell, its levels are less sure, since its starting structures and spins come from semilocal functionals, and a hybrid too can misplace such a shell. That near the conduction-band bottom, and at so high a charge, (−2/−4) may not lie in the gap at all, given the error of the correction for the cell's size. No sure result came of the search for a distortion that traps a hole at a charge of −4, so a lower state at a charge of −3 may have been missed.", "In the study in r²SCAN, the last hole at a charge of +2 is bound hardly more deeply, if at all, than one that traps itself in the perfect crystal, which gains 0.97 eV with its self-interaction avoided. So it may belong or pass to the host, and that charge may not be stable. In the study in r²SCAN, the last electron at a charge of −4 is bound hardly more deeply, if at all, than one that traps itself in the perfect crystal, which gains perhaps 0.66 eV with its self-interaction avoided. So it may belong or pass to the host, and that charge may not be stable. HSE06 often makes so wide a gap too narrow, by a few tenths of an eV or, in the widest, by over 2 eV, so levels may lie further from one edge or both than is given, and one just inside the true gap may be missed.", "The search can miss holes that are trapped on separate anions, and the hybrid was given a further start for them only where its notes say so, on one choice of atoms. So a state with several holes may lie lower than any here, by some tenths of an eV or more, which would move or add levels on the valence band's side.", "At a charge of +2, some of the holes are in a bond between the host's own O atoms. In HSE06 the lowest such bond that we found in the perfect crystal, calculated likewise, has its own level (+2/0) 0.91 eV above the valence-band top. To move two of the defect's holes into one far away would cost 0.77 eV at +2.", "A further hole began with its spin parallel to the others. "], "on DD-RSH-CAM": ["Our DFT code then relaxed the perfect cell and nine of the defect's structures in DD-RSH-CAM, on the same lattice. The perfect cell's atoms moved by up to 0.01 Å, which gained 0.02 eV, and the defect's structures were given the same moves beforehand. The valence-band top and the gap of 8.52 eV are DD-RSH-CAM's by our DFT code for the crystal's own cell, whose atoms were relaxed likewise, but on a k-mesh and with its symmetry kept. That hardly changed the gap. DD-RSH-CAM's share of exact exchange falls from 100% at short range to 31% at long range, which is the inverse of the crystal's electronic permittivity, and is half way between at 0.3 Å.", "At a charge of +3, some of the holes are in a bond between the host's own O atoms. In DD-RSH-CAM the lowest such bond that we found in the perfect crystal, calculated likewise, has its own level (+2/0) 2.20 eV above the valence-band top. The defect's state in DD-RSH-CAM lies 0.11 eV higher than it would with such holes in such bonds far away, so that method counts no charge from +3 up. Whether a charge more positive than +2 is stable isn't known.", "At each structure's end our DFT code searched for a lower electronic state, with the net spin free. The atoms were held in that search, so it can miss a state that is lower only once they have moved. For the states that count it found none more than 0.03 eV lower.", "With r²SCAN, VASP also relaxed the states that are stable or nearly so in a larger supercell, of 132 atoms whose images lie 12.8 Å apart, and corrected them likewise. That changed their energies by +0.11 eV at +3, +0.01 eV at +2, +0.07 eV at +1, +0.03 eV at 0, +0.01 eV at −1, 0.00 eV at −2, +0.22 eV at −3 and +0.16 eV at −4. DD-RSH-CAM wasn't run in that cell, and its energies at those charges are given the same changes. Any other charge takes the change of the nearest one that was repeated.", "As the Fermi level rises through the gap, the defect's charge seems to go from +3 to +2, then 0, then −1, then −2, then −4. (+3/+2) isn't settled, and came out 1.59 eV above the valence-band top and 6.93 eV below the conduction-band bottom. (+2/0) lies 2.49 eV above the valence-band top and 6.03 eV below the conduction-band bottom. It takes more than one electron at once (negative U), and there the charge +1 lies 0.20 eV higher. (0/−1) lies 2.62 eV above the valence-band top and 5.91 eV below the conduction-band bottom. (−1/−2) lies 3.52 eV above the valence-band top and 5.00 eV below the conduction-band bottom. (−2/−4) lies 7.80 eV above the valence-band top and 0.72 eV below the conduction-band bottom. It takes more than one electron at once (negative U), and there the charge −3 lies 0.29 eV higher.", "Counting from the valence-band top, the study from r²SCAN's energies, in HSE06's gap of 6.6 eV, has (+3/+2) at 0.26 eV; (+2/0) at 1.11 eV; (0/−1) at 1.72 eV; (−1/−2) at 2.73 eV; (−2/−4) at 6.33 eV. That puts (+3/+2) 6.38 eV, (+2/0) 5.53 eV, (0/−1) 4.92 eV, (−1/−2) 3.91 eV and (−2/−4) 0.31 eV below HSE06's conduction-band bottom. Not all of that study's levels are settled.", "At a charge of −2, it has 4 O at 2.43 to 2.47 Å and 4 F at 2.71 Å, where Y had 4 O at 2.26 Å and 4 F at 2.43 Å. At a charge of −1, with one unpaired electron and 82% of the atoms' spin on one O and one Ag, it has 4 O at 2.09 to 2.34 Å, where Y had 4 O at 2.26 Å and 4 F at 2.43 Å (of which 4 F are now 2.69 to 2.76 Å away). At a charge of 0, with two unpaired electrons and 66% of the atoms' spin on one O and one Ag, it has 3 O at 2.11 Å and 1 F at 2.38 Å, where Y had 4 O at 2.26 Å and 4 F at 2.43 Å (of which 1 O is now 2.71 Å away and 3 F are now 2.82 to 3.01 Å away), and lies 0.5 Å off the site. At a charge of −4, it has 3 O at 2.58 to 2.85 Å, 3 F at 2.72 to 2.96 Å and 2 Y at 2.97 to 3.12 Å, where Y had 4 O at 2.26 Å and 4 F at 2.43 Å (of which 1 O is now 3.43 Å away and 1 F is now 3.48 Å away), and lies 0.8 Å off the site, and one O atom has moved 2.0 Å away from the defect's site.", "The defect's own relaxation in DD-RSH-CAM gained 0.35 eV at +3, 0.12 eV at +2, 0.11 eV at +1, 0.30 eV at 0, 0.03 eV at −1, 0.03 eV at −2, 0.03 eV at −3 and 0.07 eV at −4.", "At a charge of −1 the defect can capture an electron from the conduction-band bottom, which frees 5.00 eV. The atoms then move, by 2.6 amu^½ Å in mass-weighted distance, and give 1.43 eV to phonons, so the emission peaks at 3.57 eV. Of that relaxation, 0.43 eV is the correction for the cell's size, mostly for the ions' polarisation beyond it. The motion and its forces are only those within the cell. By the forces that set off that motion, the phonons' mean energy is 58 meV, and so the Huang–Rhys factor is 25. That makes the band 0.68 eV wide at half its height in the cold, and 0.75 eV at 300 K. The two states' parabolas cross 2.2 eV up, which is the classical barrier to capture without light. Any error in DD-RSH-CAM's gap passes into these energies. Stiff modes rule the phonons' mean energy, so the Huang–Rhys factor is a lower bound. This isn't the light of a transition within Ag's own d or f shells, which wasn't calculated. This hybrid's light, as it's calculated here, wasn't checked against measurement.", "Where Ag has a partly filled d or f shell, its levels are less sure, since its starting structures and spins come from semilocal functionals, and a hybrid too can misplace such a shell. No sure result came of the search for a distortion that traps a hole at a charge of −4, so a lower state at a charge of −3 may have been missed.", "In the study in r²SCAN, the last hole at a charge of +2 is bound hardly more deeply, if at all, than one that traps itself in the perfect crystal, which gains 0.97 eV with its self-interaction avoided. So it may belong or pass to the host, and that charge may not be stable. In the study in r²SCAN, the last electron at a charge of −4 is bound hardly more deeply, if at all, than one that traps itself in the perfect crystal, which gains perhaps 0.66 eV with its self-interaction avoided. So it may belong or pass to the host, and that charge may not be stable. In our tests on oxides of Zn, Cd or main-group metals, DD-RSH-CAM's gap was usually wider than the measured one, in nine of them by 0.7 eV on average. So this gap may be too wide, and levels may lie nearer one edge or both than is given.", "The search can miss holes that are trapped on separate anions, and the hybrid was given a further start for them only where its notes say so, on one choice of atoms. So a state with several holes may lie lower than any here, by some tenths of an eV or more, which would move or add levels on the valence band's side.", "At a charge of +2, some of the holes are in a bond between the host's own O atoms. In DD-RSH-CAM the lowest such bond that we found in the perfect crystal, calculated likewise, has its own level (+2/0) 2.20 eV above the valence-band top. To move two of the defect's holes into one far away would cost 0.59 eV at +2."]}, "run_times": ["HSE06 single point, with a search for lower states, in our DFT code, 2 runs (66 atoms): 110 to 251 s each on 8 vCPUs (AMD EPYC).", "HSE06 relaxation, with a search for lower states, in our DFT code, 12 runs (66 atoms): 174 to 2,176 s each on 8 vCPUs (AMD EPYC, Intel Xeon).", "HSE06 band edges of the host in our DFT code (6 atoms): 12 s on 16 vCPUs (AMD EPYC).", "HSE06 relaxation of the host's own cell in our DFT code (6 atoms): 43 s on 8 vCPUs (AMD EPYC).", "HSE06 band edges of the host in our DFT code (6 atoms): 22 s on 8 vCPUs (AMD EPYC).", "DD-RSH-CAM single point, with a search for lower states, in our DFT code, 2 runs (66 atoms): 234 to 415 s each on 8 vCPUs (AMD EPYC, Intel Xeon).", "DD-RSH-CAM relaxation, with a search for lower states, in our DFT code, 10 runs (66 atoms): 368 to 2,778 s each on 8 vCPUs (AMD EPYC, Intel Xeon).", "DD-RSH-CAM band edges of the host in our DFT code (6 atoms): 27 s on 16 vCPUs (AMD EPYC).", "DD-RSH-CAM relaxation of the host's own cell in our DFT code (6 atoms): 59 s on 8 vCPUs (AMD EPYC).", "DD-RSH-CAM band edges of the host in our DFT code (6 atoms): 104 s on 8 vCPUs (Intel Xeon).", "HSE06 single point of a reference in our DFT code, 2 runs (1 to 2 atoms): 16 to 32 s each on 8 vCPUs (AMD EPYC).", "r²SCAN single point, with a search for lower states, in our DFT code, 7 runs (66 atoms): 31 to 176 s each on 8 vCPUs (AMD EPYC, Intel Xeon).", "r²SCAN single point of a reference in our DFT code, 2 runs (1 to 2 atoms): 4 to 7 s each on 8 vCPUs (AMD EPYC).", "G₀W₀ of the host in our DFT code (6 atoms): 42 s on 16 vCPUs (AMD EPYC).", "G₀W₀ of a doped supercell in our DFT code, 3 runs (66 atoms): 59 to 200 s each on 16 vCPUs (AMD EPYC, Intel Xeon)."]}